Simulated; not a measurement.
{"formula": "C7H7BN2O", "space_group": "P2_1/c", "property": "orbital make-up of the electronic states", "method": {"name": "r²SCAN+rVV10, with Löwdin's projections of the states", "program": "our DFT code", "known_error": "In our tests on 61 crystals, our DFT code and VASP agreed within 0.05 eV on a centre and 1 point on a share nine times in ten, but another choice of orbitals often changes a share by 10 to 60% of itself, and typically moves a centre by 0.1 eV, or by 0.3 for an early metal's d and 0.7 for a metal's p."}, "notes": ["Our DFT code projects the states on free atoms' orbitals, made orthogonal by Löwdin's method, and our own script averages over energy, so counts and shares are approximate.", "A shell's centre is the mean energy of the middle 80% of its filled states, over all its element's atoms, and its marks are the means around their 10% and 90% points. Its count includes its share of the bonds, so a formally empty shell has one too.", "Energies are from the valence-band top, and states are counted down to −12 eV. A shell may have gaps between its marks, so its centre is a mean and needn't be a level. Weight in a distant band can pull a mark far out, and the centre too.", "The shares of the highest filled and the lowest empty state are means over any states that are degenerate with them. Those within 0.3 eV can differ, since a flatter band nearby can outweigh that state.", "The rest of the states lies in shells that aren't named, such as most elements' outer s, or in no orbital, as between the atoms.", "The remaining notes are on the crystal's structure and ground state.", "In a crystal of molecules, the gap in r²SCAN+rVV10 was typically 35 to 45% narrower than by G₀W₀ in our tests."], "caution": "Some of these results are doubtful; see the notes after them.", "values": {"filled_shells": {"C 2p": {"electrons_per_atom": 2.9, "centre_eV": -4.92, "lower_mark_eV": -9.8, "upper_mark_eV": -1.3}, "H 1s": {"electrons_per_atom": 0.6, "centre_eV": -6.47, "lower_mark_eV": -10.2, "upper_mark_eV": -3.3}, "B 2p": {"electrons_per_atom": 1.5, "centre_eV": -5.08, "lower_mark_eV": -9.5, "upper_mark_eV": -1.5}, "O 2p": {"electrons_per_atom": 4.9, "centre_eV": -4.61, "lower_mark_eV": -8.5, "upper_mark_eV": -1.8}, "N 2p": {"electrons_per_atom": 3.5, "centre_eV": -5.1, "lower_mark_eV": -9.8, "upper_mark_eV": -0.9}}, "shares_within_0.3_eV_of_the_valence_band_top_percent": {"C 2p": 50, "N 2p": 38, "O 2p": 7, "B 2p": 5, "the rest": 1}, "shares_within_0.3_eV_of_the_conduction_band_bottom_percent": {"C 2p": 65, "N 2p": 28, "B 2p": 1, "the rest": 4}, "shares_of_the_highest_filled_state_percent": {"C 2p": 51, "N 2p": 37, "O 2p": 7, "B 2p": 4, "the rest": 1}, "shares_of_the_lowest_empty_state_percent": {"C 2p": 57, "N 2p": 37, "the rest": 5}}, "structure": {"cell": {"a": 7.396, "b": 7.226, "c": 12.182, "beta": 96.57}, "sites": [["C", "4e", 0.0956, 0.2013, 0.4105], ["C", "4e", 0.1082, 0.1878, 0.8175], ["C", "4e", 0.1628, 0.2356, 0.0139], ["C", "4e", 0.1951, 0.0181, 0.828], ["C", "4e", 0.2421, 0.059, 0.0261], ["C", "4e", 0.263, 0.5506, 0.4323], ["C", "4e", 0.3017, 0.5125, 0.6339], ["H", "4e", 0.0339, 0.0653, 0.4009], ["H", "4e", 0.0495, 0.2372, 0.7372], ["H", "4e", 0.1573, 0.1783, 0.5863], ["H", "4e", 0.2108, 0.5636, 0.2549], ["H", "4e", 0.2864, 0.0711, 0.2064], ["H", "4e", 0.4, 0.683, 0.8003], ["H", "4e", 0.4629, 0.5935, 0.094], ["B", "4e", 0.36, 0.7377, 0.4545], ["O", "4e", 0.4122, 0.6406, 0.8783], ["N", "4e", 0.3723, 0.6749, 0.6548], ["N", "4e", 0.3989, 0.7138, 0.0689]], "relaxed_in": "r²SCAN+rVV10", "starting_structure": "a measured one from the Crystallography Open Database"}, "ground_state": {"method": "r²SCAN+rVV10", "program": "our DFT code", "energy_above_hull_meV_per_atom": 239, "magnetic_order": "none"}, "notes_on_the_results": {"notes": ["What a shell has below the lowest energy that is counted, as in the 2s bands of N, O and F, is left out, so its count can be short. That limit may run through a band here, so the marks and centres of H 1s may depend on it.", "The remaining notes are on the crystal's structure and ground state.", "Its volume ends 8% smaller than in the measured structure from which it began. The calculation leaves out thermal and zero-point expansion."]}, "run_times": {"this_property": ["Our DFT code, r²SCAN+rVV10 single point with density of states (72 atoms, 48 k-points, 320-point k-mesh for the density of states): 90 s on 16 vCPUs (AMD EPYC)."]}}